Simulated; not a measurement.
{"formula": "Mg4(CN2)N2", "space_group": "Pnma", "property": "quasiparticle band gap", "method": {"name": "G₀W₀ from r²SCAN, without phonons or spin–orbit coupling", "program": "dft", "known_error": "In our tests on 44 semiconductors without heavy atoms, none an oxide, G₀W₀ from r²SCAN missed the measured band gap by 0.15 eV on average, and was more often too wide."}, "notes": ["Excitons absorb light below this gap: by some tens of meV in a covalent semiconductor, by up to several tenths of an eV in an oxide, and by 1 to 4 eV where molecular ions or separate groups, such as NO₂⁻ or VO₄³⁻, hold them.", "The DFT code gives the quasiparticle levels, and our own scripts extrapolate them in plane waves and k-points and interpolate them onto a denser mesh of k-points.", "Coordinates of k are in the reciprocal axes of the conventional cell."], "caution": "Some of these results are doubtful; see the notes after them.", "structure": {"cell": {"a": 10.144, "b": 3.172, "c": 12.455}, "sites": [["Mg", "4c", 0.1062, 0.25, 0.0495], ["Mg", "4c", 0.1451, 0.25, 0.6376], ["Mg", "4c", 0.3641, 0.25, 0.3405], ["Mg", "4c", 0.3834, 0.25, 0.7377], ["C", "4c", 0.1186, 0.25, 0.4255], ["N", "4c", 0.0181, 0.25, 0.3697], ["N", "4c", 0.0193, 0.25, 0.8871], ["N", "4c", 0.2216, 0.25, 0.4768], ["N", "4c", 0.2438, 0.25, 0.2022]], "relaxed_in": "r²SCAN", "starting_structure": "a calculated one from the Alexandria database"}, "values": {"band_gap_eV": 3.86, "gap_type": "direct, or nearly so", "valence_top_at": "Γ", "conduction_bottom_at": "Γ", "least_direct_gap_eV": 3.86, "numerical_error_eV": 0.06, "quasiparticle_weight_at_valence_top": 0.77, "quasiparticle_weight_at_conduction_bottom": 0.82, "gap_between_the_same_states_in_r²SCAN_eV": 2.54, "gap_between_the_same_states_with_bare_exchange_eV": 10.3}, "ground_state": {"method": "r²SCAN", "program": "dft", "energy_above_hull_meV_per_atom": 77, "band_gap_eV": 2.54, "magnetic_order": "none"}, "notes_on_the_results": {"notes": ["Other k-points, in another valley or along a flat band, lie so near an edge in energy that whether the gap is direct is too close to tell. Taken at face value, the valence band is 0.02 eV lower at the zone-boundary point k = (0, 0, 0.5) than at Γ.", "On 24 k-points, with the screening and the empty bands cut off at 100 eV, G₀W₀'s gap is an unconverged 3.51 eV. Extrapolating the mesh, from 10 and 24 points, changes that by 0.00 eV. Extrapolating the basis, by runs with harder PAW files and cutoffs of up to 260 eV on a coarser mesh, and by a remainder that is fitted to higher cutoffs in small cells, changes it by +0.36 eV. The numerical error is about ±0.06 eV, mostly from the basis."]}, "run_times": {"this_property": ["G₀W₀@r²SCAN quasiparticle energies with their ground state, 2 runs (36 atoms): 23 s (3 k-points, 2,057 bands, 165 eV screening cutoff) and 34 s (10 k-points, 1,038 bands, 100 eV screening cutoff) on 16 vCPUs (AMD EPYC).", "G₀W₀@r²SCAN quasiparticle energies with their ground state, 2 runs (36 atoms): 27 s (24 k-points, 1,038 bands, 100 eV screening cutoff) and 31 s (3 k-points, 3,943 bands, 260 eV screening cutoff) on 60 vCPUs (AMD EPYC).", "G₀W₀@r²SCAN quasiparticle energies with their ground state, 2 runs (36 atoms, 3 k-points): 23 s (1,038 bands, 100 eV screening cutoff) and 41 s (1,107 bands, 105 eV screening cutoff) on 4 vCPUs (AMD EPYC).", "r²SCAN single point with band energies (36 atoms, 24 k-points, bands at 12 k-points): 5 s on 16 vCPUs (AMD EPYC).", "Together these used 79 vCPU-minutes."]}}